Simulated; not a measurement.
{"formula": "C9H13N5S2", "space_group": "P-1", "property": "orbital make-up of the electronic states", "method": {"name": "r²SCAN+rVV10, with Löwdin's projections of the states", "program": "our DFT code", "known_error": "In our tests on 61 crystals, our DFT code and VASP agreed within 0.05 eV on a centre and 1 point on a share nine times in ten, but another choice of orbitals often changes a share by 10 to 60% of itself, and typically moves a centre by 0.1 eV, or by 0.3 for an early metal's d and 0.7 for a metal's p."}, "notes": ["Our DFT code projects the states on free atoms' orbitals, made orthogonal by Löwdin's method, and our own script averages over energy, so counts and shares are approximate.", "A shell's centre is the mean energy of the middle 80% of its filled states, over all its element's atoms, and its marks are the means around their 10% and 90% points. Its count includes its share of the bonds, so a formally empty shell has one too.", "Energies are from the valence-band top, and states are counted down to −12 eV. A shell may have gaps between its marks, so its centre is a mean and needn't be a level. Weight in a distant band can pull a mark far out, and the centre too.", "The shares of the highest filled and the lowest empty state are means over any states that are degenerate with them. Those within 0.3 eV can differ, since a flatter band nearby can outweigh that state.", "The rest of the states lies in shells that aren't named, such as most elements' outer s, or in no orbital, as between the atoms.", "The remaining notes are on the crystal's structure and ground state.", "In a crystal of molecules, the gap in r²SCAN+rVV10 was typically 35 to 45% narrower than by G₀W₀ in our tests."], "caution": "Some of these results are doubtful; see the notes after them.", "structure": {"cell": {"a": 5.807, "b": 9.292, "c": 10.934, "alpha": 89.26, "beta": 73.73, "gamma": 75.2}, "sites": [["C", "2i", 0.0314, 0.2321, 0.3378], ["C", "2i", 0.0994, 0.0767, 0.3208], ["C", "2i", 0.1273, 0.6124, 0.0715], ["C", "2i", 0.1538, 0.6906, 0.7135], ["C", "2i", 0.1666, 0.9201, 0.8015], ["C", "2i", 0.1843, 0.1491, 0.9115], ["C", "2i", 0.2594, 0.7653, 0.7829], ["C", "2i", 0.2739, 0.5984, 0.3575], ["C", "2i", 0.3495, 0.8421, 0.3841], ["H", "2i", 0.0134, 0.5519, 0.1381], ["H", "2i", 0.0595, 0.8129, 0.331], ["H", "2i", 0.1171, 0.2881, 0.3917], ["H", "2i", 0.1334, 0.8261, 0.1354], ["H", "2i", 0.1114, 0.5633, 0.3525], ["H", "2i", 0.1296, 0.582, 0.9753], ["H", "2i", 0.2176, 0.5701, 0.6977], ["H", "2i", 0.3158, 0.5802, 0.0798], ["H", "2i", 0.3242, 0.5598, 0.4436], ["H", "2i", 0.3556, 0.0533, 0.4216], ["H", "2i", 0.4011, 0.9408, 0.9075], ["H", "2i", 0.4065, 0.7075, 0.8226], ["H", "2i", 0.4302, 0.5487, 0.2745], ["N", "2i", 0.0053, 1.0038, 0.2511], ["N", "2i", 0.0328, 0.7713, 0.1], ["N", "2i", 0.2123, 0.759, 0.3576], ["N", "2i", 0.2579, -0.0002, 0.875], ["N", "2i", 0.2738, 0.9936, 0.3768], ["S", "2i", 0.368, 0.2248, 0.972], ["S", "2i", 0.3925, 0.2317, 0.5698]], "relaxed_in": "r²SCAN+rVV10", "starting_structure": "a measured one from the Crystallography Open Database"}, "values": {"filled_shells": {"C 2p": {"electrons_per_atom": 2.6, "centre_eV": -5.86, "lower_mark_eV": -10.1, "upper_mark_eV": -2.2}, "H 1s": {"electrons_per_atom": 0.6, "centre_eV": -6.46, "lower_mark_eV": -10.1, "upper_mark_eV": -3.6}, "N 2p": {"electrons_per_atom": 3.6, "centre_eV": -5.74, "lower_mark_eV": -10.3, "upper_mark_eV": -1.1}, "S 3p": {"electrons_per_atom": 4.5, "centre_eV": -1.37, "lower_mark_eV": -4.9, "upper_mark_eV": -0.2}}, "shares_within_0.3_eV_of_the_valence_band_top_percent": {"S 3p": 56, "C 2p": 24, "N 2p": 18, "H 1s": 1, "the rest": 2}, "shares_within_0.3_eV_of_the_conduction_band_bottom_percent": {"C 2p": 63, "N 2p": 21, "S 3p": 8, "H 1s": 3, "the rest": 6}, "shares_of_the_highest_filled_state_percent": {"S 3p": 75, "N 2p": 12, "C 2p": 11, "H 1s": 1, "the rest": 2}, "shares_of_the_lowest_empty_state_percent": {"C 2p": 60, "N 2p": 24, "S 3p": 9, "H 1s": 2, "the rest": 6}}, "ground_state": {"method": "r²SCAN+rVV10", "program": "our DFT code", "energy_above_hull_meV_per_atom": 137, "magnetic_order": "none"}, "notes_on_the_results": {"notes": ["What a shell has below the lowest energy that is counted, as in the 2s bands of N, O and F, is left out, so its count can be short. That limit may run through a band here, so the marks and centres of C 2p, H 1s and N 2p may depend on it."]}, "run_times": {"this_property": ["Our DFT code, r²SCAN+rVV10 single point with density of states (58 atoms, 45 k-points, 420-point k-mesh for the density of states): 94 s on 16 vCPUs (AMD EPYC)."]}}